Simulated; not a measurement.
{"formula": "RuAl", "space_group": "Pm-3m", "property": "relaxed structure and ground state", "method": {"name": "PBEsol", "program": "dft", "in_general": "The crystal is relaxed with density functional theory in a plane-wave PAW code, using PBEsol, a GGA functional, with spin. DFT starts from a learned potential's guess (PET-MAD or PET-OMat) where that lies near the starting structure, and from the starting structure too where the guess goes far. A few collinear magnetic orders are tried wherever a moment survives, and the relaxation keeps the starting symmetry unless such an order lowers it. All this is at 0 K, for perfectly ordered crystals, without zero-point energy, spin–orbit coupling, a Hubbard U or long-range dispersion forces."}, "values": {"volume_Å3_per_atom": 13.18, "density_g_per_cm3": 8.07, "formation_energy_eV_per_atom": -0.627, "band_gap_eV": 0.0, "magnetic_order": "none"}, "structure": {"cell": {"a": 2.976}, "sites": [["Ru", "1a", 0, 0, 0], ["Al", "1b", 0.5, 0.5, 0.5]], "relaxed_in": "PBEsol", "starting_structure": "a measured one from the Crystallography Open Database", "before_relaxation": {"space_group": "Pm-3m", "cell": {"a": 2.992}, "sites": [["Ru", "1a", 0, 0, 0], ["Al", "1b", 0.5, 0.5, 0.5]]}}, "measured": ["Measured at an unlisted temperature: a = 2.992 Å (Acta Metallurgica 41, 863, 1993; COD 1527371). The relaxed volume is 1.6% smaller."], "notes_on_the_results": {"notes": ["Relaxed RuAl: space group Pm-3m, 2 atoms in the primitive cell, 13.18 Å³ per atom, 8.07 g/cm³", "Neighbours: Ru has 8 Al at 2.58 Å and 6 Ru at 2.98 Å. Al has 8 Ru at 2.58 Å and 6 Al at 2.98 Å.", "Formation energy: −0.627 eV per atom, from hcp Ru (space group P6_3/mmc) and fcc Al (space group Fm-3m).", "Magnetism: no moments. No lower state came from starting with parallel or opposed spins.", "Band gap (PBEsol): none, so it is a metal. The density of states at the Fermi level, averaged over about 0.1 eV, is 0.79 per eV per atom."]}, "run_times": {"this_calculation": ["PBEsol single point, 7 runs: from 1 s (2 atoms, 2,048 k-points, light settings) to 6 s (4 atoms, 1,024 k-points, spin-polarised, light settings) on 4 vCPUs, summing to 19 s.", "PBEsol relaxation, 2 runs (2 atoms, 4 steps): 4 s (3,456 k-points) and 11 s (8,788 k-points) on 4 vCPUs.", "PBEsol single point with band energies (2 atoms, 13×13×13 k-mesh, bands at 288 k-points): 2 s on 4 vCPUs (AMD EPYC).", "Together these used 2.4 vCPU-minutes."]}}